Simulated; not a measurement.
{"formula": "Cs2TlLuF6", "space_group": "Fm-3m", "property": "spin–orbit splittings at the band edges", "method": {"name": "r²SCAN with spin–orbit coupling", "program": "dft", "known_error": "In our tests on 11 semiconductors with no atom heavier than tellurium, r²SCAN's split-off energies were typically 5% under the measured ones (in Carrier and Wei, arXiv:cond-mat/0403409), while its gaps are usually too narrow, and its spin splittings have had only one test against measurement (Sakano et al., arXiv:1205.3005)."}, "notes": ["The bands, and so the gap, were made self-consistent with spin–orbit coupling, with no atom moved.", "The crystal has an inversion, which with time reversal keeps every level twofold, so no band's spins are split.", "r²SCAN puts lutetium's filled 4f level too high, so it may form the valence top here or mix into it, where a real crystal's doesn't.", "Coordinates of k are in the reciprocal axes of the conventional cell.", "The remaining notes are on the crystal's structure and ground state.", "Without spin–orbit coupling, the gap in r²SCAN of a halide of Tl or Pb is typically about 10% too narrow.", "With spin–orbit coupling a gap in r²SCAN is usually too narrow, so it needn't be nearer the real one than the gap without."], "values": {"r²SCAN_gap_without_the_coupling_eV": 5.22, "r²SCAN_gap_with_the_coupling_eV": 4.85, "valence_top_at": "L", "conduction_bottom_at": "near k = (0.42, 0, 0)", "valence_spin_splitting_meV": 0, "valence_spin_splitting_coefficient_α_eV_Å": 0, "conduction_spin_splitting_meV": 0, "conduction_spin_splitting_coefficient_α_eV_Å": 0}, "structure": {"cell": {"a": 9.57}, "sites": [["Cs", "8c", 0.25, 0.25, 0.25], ["Tl", "4a", 0, 0, 0], ["Lu", "4b", 0.5, 0.5, 0.5], ["F", "24e", 0.278, 0, 0]], "relaxed_in": "r²SCAN", "starting_structure": "a guess, made by putting other elements into another crystal's structure, and relaxing or resizing it with learned potentials"}, "ground_state": {"method": "r²SCAN", "program": "dft", "energy_above_hull_meV_per_atom": 8, "magnetic_order": "none"}, "notes_on_the_results": {"notes": ["Without the coupling, neither edge is a threefold level that lies clear of the other bands, so no split-off energy is given."]}, "run_times": {"this_property": ["r²SCAN+SOC single point with band energies (10 atoms, 4×4×4 k-mesh, with a search for the band edges over many further k-points): 7 s on 16 vCPUs (AMD EPYC)."]}}